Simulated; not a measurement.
{"formula": "SrDy2CuO5", "space_group": "Pnma", "property": "altermagnetism and spin splitting", "method": {"name": "r²SCAN+U (U = 3 eV on Cu)", "program": "our DFT code", "known_error": "Its classing of a given order agreed with a second analysis for all 137 antiferromagnets in our tests, so it is as sure as the calculated order and structure."}, "notes": ["In the calculated order, spins are opposed in half of the Cu–Cu pairs at 4.98 Å and in all at 5.60 Å. The real crystal's pattern can be another.", "The class leaves out the moments of the 4f electrons that are held in the core, and so holds only while those have no order of their own.", "The remaining notes are on the crystal's structure and ground state.", "Dy is calculated as trivalent, with its 4f electrons held in the core, so their moment and levels are left out. Its PAW file is pslibrary's, regenerated with an added f projector that was set by agreement with VASP.", "In our tests on ten oxides and oxychlorides of divalent Cu, the gap in r²SCAN with a U missed measured ones by 0.4 eV on average, and was from 1.0 too narrow to 0.4 too wide.", "r²SCAN+U can choose the wrong magnetic order, or give one to a crystal that really has none."], "values": {"is_altermagnet_without_4f_moments": false, "largest_spin_moment_within_a_sphere_without_4f_moments_μB": 0.66, "best_other_order_less_best_altermagnet_meV_per_magnetic_atom": -1.4}, "structure": {"cell": {"a": 11.999, "b": 5.602, "c": 7.083}, "sites": [["Sr", "4c", 0.0875, 0.25, 0.0817], ["Dy", "4c", 0.2123, 0.25, 0.6158], ["Dy", "4c", 0.4266, 0.25, 0.8952], ["Cu", "4c", 0.3379, 0.25, 0.2834], ["O", "4c", 0.4049, 0.25, 0.5736], ["O", "8d", 0.0665, 0.5082, 0.667], ["O", "8d", 0.2239, 0.0064, 0.3503]], "relaxed_in": "r²SCAN+U (U = 3 eV on Cu)", "starting_structure": "a measured one from the Crystallography Open Database"}, "ground_state": {"method": "r²SCAN+U", "program": "our DFT code", "energy_above_hull_meV_per_atom": 23, "magnetic_order_without_4f_moments": "antiferromagnetic"}, "notes_on_the_results": {"notes": ["It isn't an altermagnet, since a translation takes one spin's atoms to the other's, which makes the two spins' bands the same at every k-point. Of the orders that were searched, the best altermagnet lies 1.4 meV per Cu higher. That compares the best order of each sort on the structure and k-points of the search's rougher runs, and so leaves out what each gains by relaxing."]}}